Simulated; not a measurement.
{"formula": "BaScSe2F", "space_group": "P4/mmm", "property": "elastic stiffness", "method": {"name": "r²SCAN, from the stresses under strains of about 1% with the atoms relaxed, at 0 K", "program": "dft", "known_error": "In our tests of r²SCAN on semiconductors and insulators without moments, the bulk modulus was typically 6% from the measured one (167 crystals), and the shear modulus 4%, mostly too high (57)."}, "notes": ["The constants are the independent ones, in Voigt's notation, with x along a and y in the plane of a and b.", "The first three moduli are a polycrystal's, as Hill's means of Reuss's and Voigt's bounds, and they give the sound speeds and the Debye temperature. The hydrostatic bulk modulus is a single crystal's, in the limit of zero pressure. The minimum conductivity is Cahill's estimate of what vibrations alone would carry in the same solid fully disordered, at high temperature, and isn't the crystal's.", "An elastically stable crystal can still have unstable vibrations.", "The remaining notes are on the crystal's structure and ground state.", "The gap in r²SCAN is typically 20 to 30% too narrow, by our tests."], "values": {"bulk_modulus_GPa": 66.3, "shear_modulus_GPa": 41.9, "young_modulus_GPa": 104, "poisson_ratio": 0.24, "elastically_stable": true, "elastic_constants_GPa": {"C11": 129, "C12": 37.5, "C13": 28.5, "C33": 150, "C44": 36.0, "C66": 36.9}, "density_g_per_cm3": 4.99, "hydrostatic_bulk_modulus_GPa": 66.3, "bulk_modulus_bounds_GPa": [66.3, 66.3], "shear_modulus_bounds_GPa": [41.1, 42.7], "universal_anisotropy_index": 0.19, "bulk_over_shear_modulus": 1.58, "young_moduli_along_x_y_z_GPa": [115, 115, 141], "linear_compressibilities_along_x_y_z_per_TPa": [5.21, 5.21, 4.67], "longitudinal_sound_speed_km_per_s": 4.95, "transverse_sound_speed_km_per_s": 2.9, "mean_sound_speed_km_per_s": 3.21, "debye_temperature_K": 332, "minimum_lattice_thermal_conductivity_W_per_m_K": 0.72}, "structure": {"cell": {"a": 5.359, "c": 4.164}, "sites": [["Ba", "1a", 0, 0, 0], ["Sc", "1d", 0.5, 0.5, 0.5], ["Se", "2e", 0, 0.5, 0.5], ["F", "1c", 0.5, 0.5, 0]], "relaxed_in": "r²SCAN", "starting_structure": "a calculated one from the Alexandria database"}, "ground_state": {"method": "r²SCAN", "program": "dft", "energy_above_hull_meV_per_atom": 4, "magnetic_order": "none"}, "run_times": {"this_property": ["r²SCAN relaxation in a fixed cell for the elastic constants, 4 runs (5 atoms, 144 k-points, 1 step): 10 to 13 s each on 4 vCPUs (AMD EPYC), summing to 48 s."]}}